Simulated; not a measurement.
{"formula": "SnGe2Si", "space_group": "I-42d", "property": "vacancy", "of": {"defect": "Si vacancy", "charge": 0}, "method": {"name": "r²SCAN supercell, relaxed in a fixed cell", "program": "dft", "known_error": "In 25 pure metals the vacancy's energy was 0.3 eV from the measured one on average and up to 1.1 eV off, and five vacancies other than O's in compounds with a gap were 0.2 to 1.1 eV too low; no alloy or metallic compound was checked, and of magnetic compounds only two oxides, whose O vacancies were 0.3 and 0.9 eV too high."}, "notes": ["It is in a supercell of 64 atoms that repeats every 11.7 Å.", "This functional tends to spread holes that may really be localised, with a distortion and a deep level, and no starting structure was made to localise a single one.", "Only the neutral defect was calculated, though in a crystal with a gap a charged one may cost less.", "The values leave out spin–orbit coupling."], "caution": "Some of these results are doubtful; see the notes after them.", "values": {"formation_energy_with_its_atom_put_in_its_element_eV": 2.74, "the_same_with_no_atom_moved_eV": 3.26, "element_as": "Si (space group Fd-3m)", "change_of_net_moment_muB": 0.0}, "structure": {"cell": {"a": 5.837, "c": 11.575}, "sites": [["Sn", "4a", 0, 0, 0], ["Ge", "8d", 0.2837, 0.25, 0.125], ["Si", "4b", 0, 0, 0.5]], "relaxed_in": "r²SCAN", "starting_structure": "a calculated one from the Alexandria database"}, "ground_state": {"method": "r²SCAN", "program": "dft", "energy_above_hull_meV_per_atom": 38, "magnetic_order": "none"}, "notes_on_the_results": {"notes": ["The energy with no atom moved is rough, since it adds the gain by relaxing as found on the relaxation's coarser k-points.", "Relaxing moves the nearest atoms: 4 Ge by 0.32 Å inwards. The distances that shorten by 0.4 Å or more, to under 3.6 Å, are 2 Ge–Ge from 3.86 to 3.24 Å and 4 Ge–Ge from 3.98 to 3.51 Å.", "The crystal's gap in r²SCAN is 0.67 eV, and the vacancy leaves 4.0 holes in the valence band or near it. Electrons or holes crowd the band of so small a cell, and an estimate of that, 0.05 eV, has been taken off the energy.", "The final run's finer k-points raised the vacancy's energy by 0.21 eV, which is included. A learned potential (PET-OMat) gave DFT its first guess, and found no other low minimum by pushing the atoms around this vacancy. From the undistorted crystal, DFT reached the same energy.", "The crystal lies above a mixture that has elemental Si, so Si's chemical potential in it may be above the element's, which would raise the energy by as much.", "The remaining notes are on the crystal's structure and ground state.", "At its size, the gap in r²SCAN is typically 20 to 40% too narrow, by our tests, and can be under half the real one."]}, "run_times": {"this_property": ["The learned potential PET-OMat, relaxations of a supercell with a vacancy (63 atoms, 1 defect position): 26 s on 16 vCPUs (AMD EPYC).", "r²SCAN relaxation in a fixed cell, 3 runs (9 k-points): from 47 s (64 atoms, 4 steps) to 58 s (63 atoms, 6 steps) on 16 vCPUs (Intel Xeon), summing to 2.6 min.", "r²SCAN single point, 6 runs (63 atoms): from 24 s (9 k-points) to 1.8 min (9 k-points, spin-polarised) on 16 vCPUs, summing to 6.3 min.", "r²SCAN single point, 2 runs (8 atoms): 10 s (72 k-points) and 12 s (256 k-points) on 4 vCPUs.", "Together these used 2.5 vCPU-hours.", "Its runs, timed or not, include those on the perfect crystal, but not any shared ones behind its element's energy."]}}